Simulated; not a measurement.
{"formula": "Rb2Sc2HfTe6", "space_group": "C2/m", "property": "orbital make-up of the electronic states", "method": {"name": "r²SCAN+rVV10, with Löwdin's projections of the states", "program": "our DFT code", "known_error": "In our tests on 61 crystals, our DFT code and VASP agreed within 0.05 eV on a centre and 1 point on a share nine times in ten, but another choice of orbitals often changes a share by 10 to 60% of itself, and typically moves a centre by 0.1 eV, or by 0.3 for an early metal's d and 0.7 for a metal's p."}, "notes": ["Our DFT code projects the states on free atoms' orbitals, made orthogonal by Löwdin's method, and our own script averages over energy, so counts and shares are approximate.", "A shell's centre is the mean energy of the middle 80% of its filled states, over all its element's atoms, and its marks are the means around their 10% and 90% points. Its count includes its share of the bonds, so a formally empty shell has one too.", "Energies are from the valence-band top, and states are counted down to −17 eV. A shell may have gaps between its marks, so its centre is a mean and needn't be a level. Weight in a distant band can pull a mark far out, and the centre too.", "The shares of the highest filled and the lowest empty state are means over any states that are degenerate with them. Those within 0.3 eV can differ, since a flatter band nearby can outweigh that state.", "The rest of the states lies in shells that aren't named, such as most elements' outer s, or in no orbital, as between the atoms. Most metals' empty p shells aren't projected on, so their neighbours' counts and shares take in part of that weight.", "The d shell of Sc is wide enough to take in part of the neighbours' states, so its weight in the filled states can be too high.", "These states are calculated without spin–orbit coupling, which would split Hf 5d, Rb 4p and Te 5p.", "The remaining notes are on the crystal's structure and ground state.", "Without spin–orbit coupling, a narrow gap in r²SCAN+rVV10 of a compound of Sb, Te, Hg or Tl can be too wide as well as too narrow.", "With spin–orbit coupling a gap in r²SCAN+rVV10 is usually too narrow, so it needn't be nearer the real one than the gap without."], "values": {"filled_shells": {"Rb 4p": {"electrons_per_atom": 6.0, "centre_eV": -11.87, "lower_mark_eV": -12.1, "upper_mark_eV": -11.4}, "Sc 3d": {"electrons_per_atom": 1.7, "centre_eV": null, "lower_mark_eV": null, "upper_mark_eV": -1.3}, "Hf 5d": {"electrons_per_atom": 2.7, "centre_eV": null, "lower_mark_eV": null, "upper_mark_eV": -1.8}, "Te 5s": {"electrons_per_atom": 1.8, "centre_eV": -10.76, "lower_mark_eV": -11.6, "upper_mark_eV": -9.6}, "Te 5p": {"electrons_per_atom": 4.7, "centre_eV": -2.35, "lower_mark_eV": -3.8, "upper_mark_eV": -1.1}}, "shares_within_0.3_eV_of_the_valence_band_top_percent": {"Te 5p": 92, "Sc 3d": 4, "Hf 5d": 2, "the rest": 2}, "shares_within_0.3_eV_of_the_conduction_band_bottom_percent": {"Sc 3d": 49, "Hf 5d": 32, "Te 5p": 9, "Te 5s": 1, "the rest": 9}, "shares_of_the_highest_filled_state_percent": {"Te 5p": 98, "the rest": 1}, "shares_of_the_lowest_empty_state_percent": {"Sc 3d": 48, "Hf 5d": 32, "Te 5p": 9, "Te 5s": 1, "the rest": 10}}, "structure": {"cell": {"a": 7.226, "b": 12.522, "c": 8.974, "beta": 105.89}, "sites": [["Rb", "4g", 0, 0.1676, 0], ["Sc", "4h", 0, 0.3319, 0.5], ["Hf", "2c", 0, 0, 0.5], ["Te", "4i", 0.2674, 0, 0.3093], ["Te", "8j", 0.2318, 0.1629, 0.6922]], "relaxed_in": "r²SCAN+rVV10", "starting_structure": "a calculated one from the Alexandria database"}, "ground_state": {"method": "r²SCAN+rVV10", "program": "our DFT code", "energy_above_hull_meV_per_atom": 0, "magnetic_order": "none"}, "notes_on_the_results": {"notes": ["Part of Sc 3d lies far down, among the s bands, which pull its lower mark down to −6.9 eV, and can pull its centre too, which comes out at −2.30 eV, so neither is given as a value.", "Part of Hf 5d lies far down, among the s bands, which pull its lower mark down to −8.5 eV, and can pull its centre too, which comes out at −3.09 eV, so neither is given as a value.", "The highest energy at which Rb 4p holds most of the states is −11.68 eV, with no empty range between that and the next filled states."]}, "run_times": {"this_property": ["Our DFT code, r²SCAN+rVV10 single point with density of states (11 atoms, 100 k-points, 567-point k-mesh for the density of states): 28 s on 16 vCPUs (AMD EPYC)."]}}